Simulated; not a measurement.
{"molecule": "InMe(OSiMe3)", "what": "The cross section and rate for the ionisation of methyl(trimethylsiloxo)indium by electrons, with its polarisability, in the gas", "formula": "C4H12InOSi", "ligands": {"Me": "methyl", "OSiMe3": "trimethylsiloxo"}, "about": "Each species is calculated as one molecule in vacuum, in its lowest form found. Molecules are chosen to fill series, and some have never been made.", "series": ["The ions of MMe(OSiMe3), in the gas", "The ions of InMeX, in the gas"], "method": {"structure": "The lowest form found of the neutral, a doublet, from starts that the learned potential OrbMol-v2 proposed. It was relaxed in ωB97X-D3(BJ), in PySCF.", "cross_section": "The binary-encounter-Bethe (BEB) model of Kim and Rudd (Phys. Rev. A 50, 3954), a formula with no fitted constant, on the binding and kinetic energies of Hartree–Fock orbitals from PySCF 2.15.1. Those are in def2-TZVP. The level with the largest share (99%) of the orbital that ωB97X-D3(BJ)'s ion lacks is moved to ωB97M-V's vertical ionisation energy, as is any that lies above that, and the others keep Hartree–Fock's energies, which are often too deep. The rates depend strongly on those levels, so they're rougher than the peak. It's the total over all the ions that a collision gives, but leaves out excitation followed by autoionisation. Orbitals of like energies are listed together. Atoms beyond Ne have that basis uncontracted, and SBKJC core potentials, after Huo and Kim (Chem. Phys. Lett. 319, 576). Ionisation from those cores is left out.", "on_G₀W₀'s_levels": "The same sum, on ωB97X-D3(BJ)'s orbitals in that basis, with their binding energies from PySCF's G₀W₀ (density-fitted, by analytic continuation), and with no level moved. Each estimates a band of the photoelectron spectrum, without spin–orbit coupling, though beyond about 20 eV a real band often breaks up into satellites. Levels that DFT puts deeper than 40 eV only keep DFT's energies, and are marked so. A level's make-up is Löwdin's, in the free atoms' orbitals. Each spin has levels of its own, which only roughly stand for the ion's multiplets.", "dipole_and_polarisability": "ωB97M-V without its VV10 term, in PySCF, with all electrons in x2c-TZVPPall and diffuse functions. The polarisability is the electronic part alone, from the dipole in small static fields."}, "checks_against_measurements": ["On 13 measured peak cross sections of main-group molecules (etchants, CO2 and halides of Si, Ga, Ge and Sn), BEB on Hartree–Fock's levels is off by a mean of 1.54 Å² (20.6%), and it misses the limits that were set beforehand (20% in values, 50% in their differences, and 85% of those with the right sign). Its mean signed error is -9.8%, and its largest is 3.71 Å². Its differences between related molecules are 38% off, and 10 of the 11 that are clearly not zero have the right sign. On those 13, BEB on G₀W₀'s levels is off by 22.7%, and misses the limits too. On 7 more (alcohols, oxides of nitrogen and C2H2), which are too few to judge, the two are off by 12.5% and 20.6%, or 16.1% and 19.5% with a rough value for SiMe4.", "The rates, and the cross sections away from the peak, aren't checked.", "On 240 measured photoelectron bands up to 20 eV, of 50 small closed-shell molecules with no metal (matched in order), G₀W₀ is off by a mean of 0.24 eV (1.6%) and at most 1.0 eV, which passes the limit of 3% that was set beforehand. On 58 measured first bands of closed shells, many with heavy atoms, G₀W₀ is off by a mean of 0.15 eV (1.3%) and at most 0.5 eV, which passes the limit of 3% that was set beforehand. Radicals' aren't checked.", "On 16 measured polarisabilities (of hydrides, halides, three metallocenes and OsO4), ωB97M-V is off by a mean of 0.31 Å³ (3.6%), which passes the limit of 6% that was set beforehand, as do its trends. It had no case like this one, so this counts as unchecked."], "vertical_ionisation_energy_eV": {"ωB97M-V": 7.55, "PBE0-D3(BJ)": 7.46, "r²SCAN-D4": 7.44, "B2GP-PLYP-D3(BJ)": 7.47, "CCSD(T)": 7.5}, "Hartree–Fock_orbitals_[binding_eV,kinetic_eV,electrons]": [[8.1, 25.5, 1, "moved to the ionisation energy"], [10.4, 33.6, 1], [10.8, 37.5, 2], [11.0, 33.2, 2], [12.2, 34.8, 1], [12.9, 44.7, 3], [13.2, 45.2, 1], [13.8, 34.1, 1], [14.0, 27.2, 3], [14.5, 27.4, 4], [15.0, 25.7, 8], [15.3, 26.0, 2], [17.2, 36.5, 2], [24.5, 38.3, 1], [24.7, 32.9, 4], [25.2, 43.2, 1], [25.7, 31.3, 2], [27.8, 120.8, 9], [28.2, 112.6, 1], [34.1, 72.1, 2], [97.3, 89.6, 6], [144.5, 59.7, 2], [304.6, 435.9, 8], [557.7, 794.5, 2]], "BEB_cross_section_Å²": {"8 eV": 0.0656, "10 eV": 0.37, "12 eV": 0.955, "15 eV": 2.59, "20 eV": 7.23, "30 eV": 13.6, "50 eV": 19.0, "70 eV": 20.2, "100 eV": 19.7, "200 eV": 15.8, "500 eV": 9.41, "1000 eV": 5.75}, "its_peak": {"eV": 75, "Å²": 20.2}, "BEB_rate_coefficient_for_Maxwellian_electrons_m³_per_s": {"kT = 2 eV": {"value": 6.1e-16, "with_the_methods'_highest_and_lowest_ionisation_energies": [6.1e-16, 6.4e-16]}, "kT = 3 eV": {"value": 4.3e-15, "with_the_methods'_highest_and_lowest_ionisation_energies": [4.3e-15, 4.4e-15]}, "kT = 5 eV": {"value": 2.6e-14, "with_the_methods'_highest_and_lowest_ionisation_energies": [2.6e-14, 2.7e-14]}, "kT = 10 eV": {"value": 1.4e-13, "with_the_methods'_highest_and_lowest_ionisation_energies": [1.4e-13, 1.4e-13]}}, "on_G₀W₀'s_levels": {"G₀W₀_levels_[binding_eV,kinetic_eV,electrons,make-up]": [[7.7, 30.0, 1, "33% In 5s, 25% In 5p"], [9.8, 41.7, 3, "49% C 2p, 33% O 2p"], [10.1, 36.8, 1, "59% C 2p"], [10.6, 34.9, 1, "50% C 2p"], [11.2, 40.2, 1, "45% C 2p, 25% O 2p"], [11.5, 43.6, 4, "51% O 2p, 26% C 2p"], [12.9, 31.9, 1, "46% C 2p, 21% H 1s"], [13.3, 27.4, 3, "57% C 2p, 36% H 1s"], [13.6, 27.4, 4, "55% C 2p, 32% H 1s"], [14.2, 25.8, 10, "56% C 2p, 32% H 1s"], [15.6, 34.9, 2, "34% O 2p, 30% C 2p"], [21.7, 33.8, 4, "51% C 2s, 38% H 1s"], [21.9, 46.4, 2, "44% C 2s, 35% H 1s"], [22.5, 34.8, 2, "47% C 2s, 32% H 1s"], [24.3, 117.5, 8, "95% In 4d"], [24.5, 121.1, 1, "100% In 4d"], [24.6, 107.1, 1, "86% In 4d"], [28.4, 72.6, 2, "74% O 2s"], [85.0, 89.8, 6, "100% In 4p", "DFT's"], [128.1, 60.5, 2, "99% In 4s", "DFT's"], [278.7, 435.5, 8, "99% C 1s", "DFT's"], [521.5, 793.9, 2, "100% O 1s", "DFT's"]], "BEB_cross_section_Å²": {"8 eV": 0.0373, "10 eV": 0.334, "12 eV": 1.23, "15 eV": 3.67, "20 eV": 8.92, "30 eV": 16.1, "50 eV": 21.8, "70 eV": 22.9, "100 eV": 22.2, "200 eV": 17.7, "500 eV": 10.4, "1000 eV": 6.37}, "its_peak": {"eV": 72, "Å²": 22.9}, "BEB_rate_coefficient_for_Maxwellian_electrons_m³_per_s": {"kT = 2 eV": 7.4e-16, "kT = 3 eV": 5.3e-15, "kT = 5 eV": 3.3e-14, "kT = 10 eV": 1.6e-13}, "agreement": "Its first level, at 7.70 eV, is 2% above ωB97M-V's vertical ionisation energy. Its peak is 13% above that on Hartree–Fock's levels, and its rate at kT = 3 eV is 25% above theirs."}, "in_ωB97M-V": {"dipole_moment_D": 2.05, "mean_polarisability_Å³": 18.8}, "atoms_in_ωB97X-D3(BJ)_Å": "In 0.000 0.000 0.000; C 0.534 1.718 -1.245; H 1.610 1.640 -1.464; H -0.051 1.740 -2.174; H 0.343 2.628 -0.655; C -0.126 -1.255 3.783; Si 1.415 -1.331 2.714; C 1.573 -3.071 2.030; C 2.916 -0.933 3.756; O 1.315 -0.246 1.493; H -0.068 -1.966 4.623; H -1.026 -1.505 3.197; H -0.264 -0.246 4.204; H 1.660 -3.815 2.839; H 2.465 -3.164 1.389; H 0.691 -3.340 1.424; H 3.836 -0.980 3.151; H 3.021 -1.644 4.592; H 2.842 0.082 4.178", "run_times": ["ωB97X-D3(BJ) relaxations of a neutral species, with its vibrations, and its single points in four functionals and with spin–orbit coupling, and its ions at that structure, its Hartree–Fock orbitals and its dipole in small fields, in PySCF (19 atoms): 1,458 s on 8 vCPUs (AMD EPYC).", "ωB97X-D3(BJ) single points of a neutral and its cation, with the neutral's Hartree–Fock orbitals and G0W0 levels, in PySCF (19 atoms): 193 s on 8 vCPUs (AMD EPYC)."]}